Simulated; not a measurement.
{"material": "amorphous SiO₂/largely crystalline HfO₂ with an oxide layer of 50% La and 50% Zr", "family": "dipole layers between amorphous silica and largely crystalline hafnia", "design": {"dopant": "Zr", "codopant": "La", "share": 50}, "added_cations_1e14_per_cm2": {"La": 3.63, "Zr": 3.63}, "method": "Learned potentials made this structure. NEP89 quenched the two films, and PET-MAD relaxed them, and then, with every mass set to 25 u, melted the middle of the stack at 5000 K, held it at 3200 K for 4.5 ps, cooled it to 1400 K in 9 ps and then to 100 K, and relaxed it. r²SCAN at 500 eV (PAW, Γ point, dipole correction) then relaxed it for up to 12 steps, towards 0.12 eV/Å. Atoms tagged 0 stayed where the potentials put them, and those tagged 2 moved as one body. The undoped stacks' and crystalline oxides' values were calculated beforehand in the DFT code, with the same PAW files. A threshold shift is the vacuum step of a blank, which is the same stack with a layer of HfO₂, less this stack's.", "check_against_measurements": "This method missed its check: for six elements, differences between mean shifts were 0.32 V off, where 0.25 was allowed and predicting no change gives 0.44. That supports a large change's direction, and not its size. The other quantities are unchecked. No measured shift was compared for Zr.", "limits": "There is no silicon channel, gate metal or fixed charge, and the layer was put at the interface by hand. The potentials have no explicit long-range electrostatics. PET-MAD's energies favour large dipoles more than r²SCAN's do, so it probably exaggerates differences between layers. The slab's free faces can set its gap. The melt's height is fixed by an assumed volume for each oxide, which the added thickness mostly repeats.", "note": "This is one small glass. Its step scatters from glass to glass by 0.6 to 1.2 V, depending on the layer, so only the mean of many is a prediction. A state's shares are as the DFT code divides it among the atoms, and another division would give other shares.", "zero_of_the_shifts": "The blank only adds HfO₂ to HfO₂, which should shift nothing, yet its vacuum step lies 0.26 ± 0.05 V from that of the stack with no layer, for an unknown cause. So the zero of these shifts is unsure by about that much, and those from the blank were mostly more negative than the measured ones.", "threshold_shift_of_all_cells_V": {"mean": -0.437, "standard_error": 0.067, "cells": 128, "mean_from_the_stack_with_no_layer": -0.173}, "r2SCAN": {"vacuum_step_hafnia_less_silica_eV": -1.933, "slab_gap_eV": 3.866, "highest_filled_state_shares": {"O": 0.94, "Si": 0.02, "Hf": 0.0, "Zr": 0.0, "La": 0.04}, "lowest_empty_state_shares": {"O": 0.44, "Si": 0.0, "Hf": 0.5, "Zr": 0.02, "La": 0.04}, "threshold_shift_V": 0.55, "largest_force_left_eV_per_angstrom": 0.107, "dopants": {"La": {"effective_coordination_number": 5.38, "oxygen_bond_angstrom": 2.416, "share_of_its_oxygens_on_Si": 0.58, "share_of_its_oxygens_on_Hf": 0.47}, "Zr": {"effective_coordination_number": 5.12, "oxygen_bond_angstrom": 2.073, "share_of_its_oxygens_on_Si": 0.22, "share_of_its_oxygens_on_Hf": 0.72}}, "Si_O_Si_bridges": 41, "oxygens_on_one_Si": 14, "O_O_bonds": 0}, "structure_from_the_learned_potentials": {"cell_angstrom": [10.5, 10.5, 29.0], "elements": "O O O O O O O O Si O Si O O O Si O Si O O Si O Si O O Si Si Si O O O Si O O O Si O Si O O O Si O O O O O O O O Si Si Si Si O Si O O O O Si O O Si O Si O Si O O O Si Si Hf O O Hf Hf O O O O Hf O O O O O Hf O Hf O O O O Hf O O Hf O Hf O Hf O O O O O O Hf O O O O Hf Hf Hf O Hf O O Hf O O O Hf O Hf O O O Hf Hf O O Hf O Hf O O O Hf O Hf O O O O Zr La O O O O O Zr O O O O Zr O O La La La Zr", "tags": "0010101011011011001010000001111001010101011010001010001011110011101010112121222212122121111211212112121222112222121121221121221221221121111212111111111111111111111111", "positions_angstrom": [[5.346, 7.885, 5.464], [6.791, 5.822, 5.865], [8.475, 10.36, 10.344], [0.037, 2.566, 6.68], [5.828, 5.433, 11.983], [3.437, 4.273, 8.099], [8.31, 4.391, 12.01], [1.665, 0.792, 5.712], [3.758, 8.445, 11.455], [5.981, 0.557, 10.022], [1.586, 2.216, 6.474], [7.244, 5.119, 9.774], [10.06, 0.987, 12.319], [2.336, 8.826, 7.211], [7.186, 10.232, 9.339], [1.777, 3.378, 9.985], [7.77, 0.373, 6.313], [4.191, 5.452, 5.841], [6.304, 3.041, 10.862], [1.474, 7.513, 7.687], [8.946, 4.712, 15.721], [8.383, 5.905, 6.134], [7.542, 0.557, 7.909], [5.347, 9.317, 7.661], [9.937, 8.491, 5.924], [5.214, 8.133, 8.776], [2.143, 9.734, 5.85], [1.123, 5.463, 11.485], [5.128, 8.04, 12.289], [4.072, 8.072, 9.879], [8.83, 0.031, 11.929], [5.153, 6.782, 7.86], [8.458, 3.424, 8.0], [1.009, 3.078, 12.586], [2.932, 2.97, 8.914], [3.255, 9.951, 11.561], [5.375, 6.476, 6.263], [10.057, 7.389, 18.354], [8.534, 5.994, 7.76], [2.606, 7.493, 12.063], [9.028, 3.075, 6.502], [4.959, 1.411, 12.31], [9.964, 4.988, 9.581], [8.937, 9.77, 6.014], [9.729, 7.15, 11.045], [9.098, 7.178, 5.388], [3.725, 9.862, 5.409], [1.899, 6.135, 6.908], [7.532, 0.684, 12.69], [8.52, 4.809, 8.87], [6.002, 6.816, 12.871], [2.922, 4.879, 6.668], [5.168, 9.394, 6.032], [10.449, 7.977, 7.379], [6.228, 1.347, 13.418], [0.84, 8.941, 5.146], [6.69, 8.638, 9.43], [9.234, 9.12, 12.605], [7.562, 7.18, 12.787], [1.835, 3.97, 11.524], [6.382, 10.398, 5.599], [2.355, 1.893, 7.861], [9.099, 7.523, 12.497], [4.056, 2.215, 9.79], [7.819, 3.643, 16.331], [8.192, 1.866, 5.805], [5.288, 1.808, 10.73], [2.261, 3.598, 5.877], [1.295, 7.027, 9.262], [8.988, 4.465, 5.65], [0.3, 6.192, 10.276], [6.927, 4.478, 11.224], [4.002, 2.438, 23.429], [0.482, 5.104, 17.408], [2.713, 4.191, 23.799], [8.66, 3.042, 19.844], [1.336, 4.19, 22.33], [0.214, 9.441, 22.033], [7.994, 5.934, 21.839], [7.988, 9.435, 21.838], [5.453, 5.925, 18.538], [3.999, 9.438, 23.43], [7.119, 7.766, 20.116], [5.467, 5.939, 22.032], [5.153, 7.688, 23.85], [2.009, 9.043, 14.354], [2.74, 9.439, 21.847], [5.75, 6.414, 16.435], [1.024, 7.172, 15.92], [0.58, 9.186, 19.138], [7.948, 3.135, 17.954], [7.958, 7.687, 23.791], [9.175, 4.958, 19.658], [7.64, 10.399, 17.501], [1.336, 7.691, 22.331], [3.89, 3.686, 19.599], [2.708, 0.689, 23.801], [7.421, 9.703, 19.429], [9.367, 10.13, 19.326], [4.004, 5.938, 23.427], [3.932, 1.109, 19.82], [6.588, 4.19, 22.324], [6.206, 8.296, 16.152], [10.399, 7.691, 23.854], [5.155, 4.189, 23.852], [2.71, 7.691, 23.803], [4.285, 7.658, 20.408], [3.644, 4.056, 16.363], [9.247, 9.438, 23.422], [2.744, 5.942, 21.846], [0.217, 2.441, 22.033], [5.463, 9.441, 22.034], [6.672, 4.067, 20.164], [9.249, 2.44, 23.423], [5.378, 2.378, 19.34], [3.499, 1.998, 16.447], [5.15, 0.69, 23.854], [3.926, 5.81, 19.897], [7.957, 0.691, 23.787], [10.397, 0.69, 23.851], [2.379, 5.56, 16.515], [10.296, 2.268, 19.213], [7.96, 4.192, 23.8], [1.118, 7.601, 20.299], [6.58, 0.69, 22.322], [7.991, 2.448, 21.839], [3.818, 9.493, 19.875], [0.22, 5.942, 22.038], [10.402, 4.188, 23.853], [1.456, 0.407, 20.172], [1.334, 0.69, 22.329], [9.249, 5.938, 23.425], [3.704, 7.099, 16.458], [5.54, 6.313, 14.348], [6.583, 7.69, 22.321], [5.466, 9.605, 18.699], [7.349, 5.981, 19.34], [5.288, 1.835, 17.445], [1.34, 4.159, 20.257], [2.742, 2.436, 21.847], [0.552, 5.853, 19.4], [5.464, 2.441, 22.034], [2.064, 2.304, 19.635], [1.963, 2.064, 17.66], [0.628, 9.748, 17.122], [6.555, 2.894, 13.698], [8.419, 2.281, 15.625], [5.84, 10.159, 16.577], [9.251, 3.032, 13.396], [3.047, 2.027, 14.549], [3.365, 4.02, 11.958], [2.487, 5.999, 18.613], [10.013, 6.876, 13.685], [2.376, 5.502, 14.451], [2.36, 8.889, 16.357], [7.742, 6.442, 17.427], [5.846, 0.535, 14.752], [6.409, 4.406, 16.156], [6.857, 1.04, 20.143], [1.552, 7.12, 13.673], [2.573, 8.949, 18.496], [3.708, 10.383, 16.41], [9.674, 1.1, 17.254], [2.061, 0.773, 12.873], [4.446, 4.056, 13.867], [9.703, 6.397, 16.544]]}, "structure_after_r2SCAN": {"cell_angstrom": [10.5, 10.5, 29.0], "elements": "O O O O O O O O Si O Si O O O Si O Si O O Si O Si O O Si Si Si O O O Si O O O Si O Si O O O Si O O O O O O O O Si Si Si Si O Si O O O O Si O O Si O Si O Si O O O Si Si Hf O O Hf Hf O O O O Hf O O O O O Hf O Hf O O O O Hf O O Hf O Hf O Hf O O O O O O Hf O O O O Hf Hf Hf O Hf O O Hf O O O Hf O Hf O O O Hf Hf O O Hf O Hf O O O Hf O Hf O O O O Zr La O O O O O Zr O O O O Zr O O La La La Zr", "tags": "0010101011011011001010000001111001010101011010001010001011110011101010112121222212122121111211212112121222112222121121221121221221221121111212111111111111111111111111", "positions_angstrom": [[5.346, 7.885, 5.464], [6.791, 5.822, 5.865], [8.529, 10.298, 10.283], [0.037, 2.566, 6.68], [5.783, 5.487, 11.891], [3.437, 4.273, 8.099], [8.268, 4.443, 11.951], [1.665, 0.792, 5.712], [3.787, 8.479, 11.4], [6.031, 0.57, 9.998], [1.586, 2.216, 6.474], [7.204, 5.14, 9.708], [10.228, 0.899, 12.162], [2.336, 8.826, 7.211], [7.204, 10.211, 9.315], [1.744, 3.386, 9.951], [7.77, 0.373, 6.313], [4.191, 5.452, 5.841], [6.269, 3.083, 10.815], [1.474, 7.513, 7.687], [9.069, 4.766, 15.563], [8.383, 5.905, 6.134], [7.542, 0.557, 7.909], [5.347, 9.317, 7.661], [9.937, 8.491, 5.924], [5.214, 8.133, 8.776], [2.143, 9.734, 5.85], [1.154, 5.485, 11.486], [5.152, 8.094, 12.245], [4.057, 8.042, 9.847], [8.909, 0.051, 11.841], [5.153, 6.782, 7.86], [8.458, 3.424, 8.0], [1.032, 3.104, 12.558], [2.932, 2.97, 8.914], [3.347, 10.001, 11.44], [5.375, 6.476, 6.263], [10.221, 7.478, 18.159], [8.534, 5.994, 7.76], [2.608, 7.561, 11.998], [9.028, 3.075, 6.502], [5.038, 1.394, 12.262], [9.922, 5.06, 9.643], [8.937, 9.77, 6.014], [9.853, 7.243, 11.193], [9.098, 7.178, 5.388], [3.725, 9.862, 5.409], [1.899, 6.135, 6.908], [7.707, 0.954, 12.521], [8.52, 4.809, 8.87], [5.999, 6.845, 12.803], [2.922, 4.879, 6.668], [5.168, 9.394, 6.032], [10.449, 7.977, 7.379], [6.332, 1.396, 13.32], [0.84, 8.941, 5.146], [6.687, 8.627, 9.433], [9.062, 9.189, 12.696], [7.569, 7.134, 12.746], [1.846, 3.986, 11.482], [6.382, 10.398, 5.599], [2.355, 1.893, 7.861], [9.082, 7.588, 12.584], [4.043, 2.184, 9.774], [7.964, 3.69, 16.194], [8.192, 1.866, 5.805], [5.305, 1.811, 10.683], [2.261, 3.598, 5.877], [1.281, 7.053, 9.271], [8.988, 4.465, 5.65], [0.307, 6.245, 10.312], [6.89, 4.522, 11.16], [4.167, 2.506, 23.27], [0.6, 5.186, 17.219], [2.878, 4.26, 23.64], [8.831, 3.094, 19.682], [1.501, 4.258, 22.17], [0.379, 9.509, 21.874], [8.159, 6.002, 21.68], [8.153, 9.503, 21.679], [5.604, 5.998, 18.427], [4.163, 9.506, 23.271], [7.304, 7.833, 19.964], [5.632, 6.007, 21.872], [5.318, 7.756, 23.691], [2.102, 9.135, 14.228], [2.905, 9.507, 21.688], [5.87, 6.448, 16.328], [1.206, 7.274, 15.818], [0.729, 9.238, 18.967], [8.136, 3.165, 17.8], [8.123, 7.755, 23.632], [9.329, 5.012, 19.507], [7.823, 10.435, 17.346], [1.5, 7.759, 22.172], [4.051, 3.75, 19.424], [2.872, 0.757, 23.642], [7.602, 9.768, 19.267], [9.542, 10.226, 19.18], [4.169, 6.006, 23.268], [4.109, 1.165, 19.682], [6.752, 4.258, 22.165], [6.404, 8.302, 16.03], [10.564, 7.759, 23.695], [5.319, 4.257, 23.693], [2.875, 7.76, 23.643], [4.446, 7.72, 20.273], [3.771, 4.128, 16.223], [9.412, 9.506, 23.263], [2.909, 6.01, 21.687], [0.381, 2.509, 21.874], [5.628, 9.509, 21.875], [6.841, 4.119, 20.009], [9.414, 2.508, 23.264], [5.542, 2.44, 19.198], [3.673, 2.057, 16.346], [5.315, 0.758, 23.695], [4.051, 5.877, 19.743], [8.122, 0.759, 23.628], [10.562, 0.758, 23.692], [2.5, 5.633, 16.38], [10.481, 2.356, 19.056], [8.125, 4.26, 23.641], [1.252, 7.658, 20.145], [6.745, 0.758, 22.163], [8.156, 2.516, 21.68], [3.992, 9.554, 19.721], [0.384, 6.01, 21.879], [10.566, 4.256, 23.694], [1.614, 0.48, 20.029], [1.498, 0.758, 22.17], [9.413, 6.006, 23.266], [3.843, 7.166, 16.347], [5.545, 6.337, 14.271], [6.748, 7.758, 22.162], [5.643, 9.652, 18.559], [7.51, 6.044, 19.193], [5.474, 1.891, 17.306], [1.504, 4.248, 20.099], [2.907, 2.504, 21.688], [0.681, 5.928, 19.199], [5.629, 2.509, 21.874], [2.21, 2.373, 19.484], [2.123, 2.094, 17.523], [0.81, 9.842, 16.972], [6.557, 2.933, 13.695], [8.557, 2.33, 15.475], [6.025, 10.168, 16.43], [9.258, 2.99, 13.222], [3.216, 2.048, 14.46], [3.386, 3.984, 11.855], [2.625, 6.075, 18.458], [9.969, 7.023, 13.851], [2.44, 5.589, 14.316], [2.546, 8.959, 16.226], [7.919, 6.487, 17.298], [6.099, 0.435, 14.577], [6.559, 4.467, 16.08], [7.021, 1.098, 19.992], [1.565, 7.201, 13.604], [2.731, 9.014, 18.362], [3.907, 10.44, 16.27], [9.856, 1.168, 17.096], [2.179, 0.807, 12.769], [4.49, 4.103, 13.757], [9.806, 6.482, 16.305]]}, "run_times": ["melt and quench of 2 cells with the learned potential PET-MAD, 64 runs (166 atoms): 2,901 to 5,282 s each on 4 vCPUs (AMD EPYC, Intel Xeon).", "r²SCAN relaxation, 128 runs (166 atoms): 140 to 1,942 s each on 16 vCPUs (AMD EPYC, Intel Xeon).", "HSE06 single point, 4 runs (166 atoms): 425 to 568 s each on 16 vCPUs (AMD EPYC)."]}